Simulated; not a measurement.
{"material": "amorphous SiO₂/largely crystalline HfO₂ with an oxide layer of 50% Hg and 50% Mo", "family": "dipole layers between amorphous silica and largely crystalline hafnia", "design": {"dopant": "Mo", "codopant": "Hg", "share": 50}, "added_cations_1e14_per_cm2": {"Hg": 3.63, "Mo": 3.63}, "method": "Learned potentials made this structure. NEP89 quenched the two films, and PET-MAD relaxed them, and then, with every mass set to 25 u, melted the middle of the stack at 5000 K, held it at 3200 K for 4.5 ps, cooled it to 1400 K in 9 ps and then to 100 K, and relaxed it. r²SCAN at 500 eV (PAW, Γ point, dipole correction) then relaxed it for up to 12 steps, towards 0.12 eV/Å. Atoms tagged 0 stayed where the potentials put them, and those tagged 2 moved as one body. The undoped stacks' and crystalline oxides' values were calculated beforehand in the DFT code, with the same PAW files. A threshold shift is the vacuum step of a blank, which is the same stack with a layer of HfO₂, less this stack's.", "check_against_measurements": "This method missed its check: for six elements, differences between mean shifts were 0.32 V off, where 0.25 was allowed and predicting no change gives 0.44. That supports a large change's direction, and not its size. The other quantities are unchecked. No measured shift was compared for Hg. No measured shift was compared for Mo.", "limits": "There is no silicon channel, gate metal or fixed charge, and the layer was put at the interface by hand. The potentials have no explicit long-range electrostatics. PET-MAD's energies favour large dipoles more than r²SCAN's do, so it probably exaggerates differences between layers. The slab's free faces can set its gap. The melt's height is fixed by an assumed volume for each oxide, which the added thickness mostly repeats.", "note": "This is one small glass. Its step scatters from glass to glass by 0.6 to 1.2 V, depending on the layer, so only the mean of many is a prediction. A state's shares are as the DFT code divides it among the atoms, and another division would give other shares.", "zero_of_the_shifts": "The blank only adds HfO₂ to HfO₂, which should shift nothing, yet its vacuum step lies 0.26 ± 0.05 V from that of the stack with no layer, for an unknown cause. So the zero of these shifts is unsure by about that much, and those from the blank were mostly more negative than the measured ones.", "threshold_shift_of_all_cells_V": {"mean": -0.669, "standard_error": 0.073, "cells": 98, "mean_from_the_stack_with_no_layer": -0.416}, "left_out_of_the_mean_because": "the gap was under 0.2 eV", "r2SCAN": {"vacuum_step_hafnia_less_silica_eV": -1.209, "slab_gap_eV": 0.013, "highest_filled_state_shares": {"O": 0.86, "Si": 0.01, "Hf": 0.03, "Hg": 0.1, "Mo": 0.01}, "lowest_empty_state_shares": {"O": 0.84, "Si": 0.01, "Hf": 0.03, "Hg": 0.11, "Mo": 0.01}, "threshold_shift_V": -0.067, "largest_force_left_eV_per_angstrom": 0.301, "dopants": {"Hg": {"effective_coordination_number": 2.0, "oxygen_bond_angstrom": 2.107, "share_of_its_oxygens_on_Si": 0.5, "share_of_its_oxygens_on_Hf": 0.25}, "Mo": {"effective_coordination_number": 4.0, "oxygen_bond_angstrom": 1.778, "share_of_its_oxygens_on_Si": 0.12, "share_of_its_oxygens_on_Hf": 0.59}}, "Si_O_Si_bridges": 44, "oxygens_on_one_Si": 8, "O_O_bonds": 0}, "structure_from_the_learned_potentials": {"cell_angstrom": [10.5, 10.5, 30.0], "elements": "O O O O O O Si O Si Si Si O O O O O Si Si Si O O O O O O Si Si Si O O O Si O O O O Si O O O O Si O O O O Si Si O O Si Si O O Si O O O O O Si Si Si Si O O O Si O O O Si O O Hf O O Hf Hf Hf O O O Hf O O O O Hf O O O Hf O O Hf O O O O Hf O Hf O O Hf O O O O O O Hf Hf Hf O Hf Hf O O O Hf Hf O Hf O O O Hf O Hf O O O O O O O O Hf Hf O O Hf O O O Hg O O O O O Hg O Mo O O Mo O O O Hg O O Mo Mo Hg", "tags": "010001100100101110101101100111011110100001101111011100001100000110101010222211121121122122122121222111221222211122111111122211121211212121222211111111111111111111111111", "positions_angstrom": [[2.609, 7.785, 8.274], [7.899, 4.502, 11.086], [5.663, 5.964, 8.491], [4.306, 8.141, 6.326], [8.296, 1.01, 6.163], [10.297, 8.719, 12.909], [10.468, 9.559, 14.314], [8.242, 5.737, 7.486], [5.286, 4.387, 8.425], [2.313, 5.732, 13.765], [10.488, 8.053, 6.44], [6.395, 3.799, 7.416], [2.79, 2.589, 11.232], [2.153, 3.563, 5.706], [5.858, 3.636, 9.774], [1.205, 9.968, 9.436], [1.71, 3.158, 12.349], [8.825, 5.439, 6.0], [1.257, 8.336, 9.11], [3.838, 4.085, 7.763], [4.662, 0.99, 10.256], [6.436, 6.028, 13.155], [0.274, 1.742, 5.996], [7.509, 1.927, 11.027], [3.477, 0.419, 12.647], [6.728, 1.001, 6.493], [0.624, 3.317, 6.24], [2.35, 0.658, 13.788], [7.93, 6.72, 9.716], [9.429, 0.121, 10.77], [6.477, 1.127, 8.121], [5.715, 0.226, 9.288], [1.74, 5.479, 15.221], [6.913, 10.07, 10.147], [5.134, 2.331, 12.59], [6.797, 8.0, 7.51], [10.197, 3.486, 9.139], [1.538, 8.068, 5.922], [9.853, 0.628, 8.191], [2.889, 5.972, 6.251], [6.051, 10.086, 6.069], [0.284, 7.463, 12.03], [0.369, 2.176, 9.893], [4.785, 4.361, 5.346], [0.222, 3.781, 12.282], [10.138, 4.965, 9.823], [4.055, 1.608, 11.637], [0.002, 0.582, 9.649], [9.567, 6.902, 5.702], [8.587, 3.142, 8.962], [7.86, 0.332, 11.257], [8.885, 5.707, 10.59], [9.976, 4.324, 5.67], [4.895, 9.647, 8.391], [7.15, 6.618, 8.304], [6.222, 2.207, 5.509], [1.359, 6.623, 12.86], [1.001, 7.716, 10.577], [7.487, 4.775, 5.237], [0.604, 3.731, 7.795], [3.409, 4.463, 6.229], [5.507, 8.925, 7.072], [6.265, 3.812, 5.795], [7.444, 3.246, 10.138], [9.694, 0.461, 14.385], [0.049, 7.833, 8.092], [7.428, 10.344, 12.689], [2.859, 7.511, 6.691], [9.448, 6.588, 11.79], [9.984, 9.557, 6.091], [9.977, 8.648, 15.601], [9.77, 0.587, 6.584], [8.993, 3.573, 22.749], [2.0, 8.824, 22.756], [7.243, 10.238, 23.234], [3.743, 1.178, 24.763], [6.434, 4.198, 15.942], [0.28, 0.707, 19.479], [2.348, 5.219, 17.082], [5.495, 2.325, 24.337], [9.245, 4.395, 18.808], [9.141, 9.751, 18.932], [3.748, 8.869, 24.714], [8.771, 8.514, 17.165], [3.744, 4.664, 21.17], [1.996, 6.102, 22.946], [7.246, 6.428, 24.758], [4.248, 6.05, 16.858], [7.244, 4.988, 23.233], [1.995, 3.574, 22.752], [3.628, 0.828, 17.474], [5.498, 3.571, 22.75], [3.744, 10.237, 23.238], [7.225, 7.551, 20.946], [8.994, 8.822, 22.752], [5.556, 3.715, 20.678], [0.246, 6.428, 24.76], [5.493, 0.85, 22.948], [7.245, 1.179, 24.759], [7.604, 10.154, 16.998], [0.059, 5.912, 19.257], [5.771, 7.503, 18.792], [8.994, 2.325, 24.334], [3.746, 3.62, 24.708], [3.759, 7.554, 20.522], [1.997, 7.573, 24.338], [1.995, 0.852, 22.948], [0.244, 1.18, 24.761], [3.747, 6.426, 24.759], [1.348, 3.35, 16.789], [1.956, 1.94, 19.047], [0.181, 4.734, 21.059], [0.245, 10.239, 23.237], [3.745, 4.988, 23.232], [8.928, 8.487, 20.605], [0.358, 7.426, 20.613], [3.677, 0.585, 19.475], [2.06, 3.456, 20.578], [7.328, 4.625, 21.155], [5.484, 10.16, 19.268], [1.021, 6.558, 17.647], [5.496, 7.574, 24.334], [1.995, 2.325, 24.336], [0.244, 8.87, 24.712], [5.536, 8.54, 20.621], [1.987, 9.851, 19.263], [4.672, 8.841, 16.676], [8.995, 0.849, 22.946], [2.082, 8.512, 20.729], [5.493, 8.822, 22.749], [7.373, 0.604, 19.034], [7.457, 10.08, 20.924], [5.496, 6.1, 22.944], [0.16, 9.986, 21.122], [7.242, 8.871, 24.709], [2.667, 4.3, 13.073], [7.245, 3.622, 24.71], [4.018, 2.306, 20.407], [0.242, 3.621, 24.707], [0.245, 4.989, 23.234], [8.996, 7.574, 24.337], [8.996, 6.101, 22.946], [9.034, 7.268, 18.776], [8.924, 3.304, 20.507], [3.711, 10.0, 21.202], [3.786, 3.414, 16.95], [6.268, 1.976, 17.676], [5.745, 4.175, 12.836], [6.997, 2.254, 20.284], [1.883, 4.72, 19.076], [5.737, 4.503, 18.761], [2.808, 1.43, 15.162], [9.084, 1.773, 18.996], [9.839, 3.249, 14.192], [0.79, 0.695, 17.15], [5.202, 7.373, 13.144], [1.371, 1.797, 13.196], [5.744, 8.651, 14.147], [5.557, 3.539, 17.264], [0.256, 2.229, 20.837], [7.19, 7.402, 16.44], [3.712, 6.574, 13.913], [7.509, 10.432, 14.789], [1.604, 9.828, 14.282], [4.872, 7.92, 11.574], [5.462, 7.415, 17.081], [2.171, 1.717, 16.869], [9.26, 3.648, 16.715]]}, "structure_after_r2SCAN": {"cell_angstrom": [10.5, 10.5, 30.0], "elements": "O O O O O O Si O Si Si Si O O O O O Si Si Si O O O O O O Si Si Si O O O Si O O O O Si O O O O Si O O O O Si Si O O Si Si O O Si O O O O O Si Si Si Si O O O Si O O O Si O O Hf O O Hf Hf Hf O O O Hf O O O O Hf O O O Hf O O Hf O O O O Hf O Hf O O Hf O O O O O O Hf Hf Hf O Hf Hf O O O Hf Hf O Hf O O O Hf O Hf O O O O O O O O Hf Hf O O Hf O O O Hg O O O O O Hg O Mo O O Mo O O O Hg O O Mo Mo Hg", "tags": "010001100100101110101101100111011110100001101111011100001100000110101010222211121121122122122121222111221222211122111111122211121211212121222211111111111111111111111111", "positions_angstrom": [[2.609, 7.785, 8.274], [7.939, 4.506, 11.094], [5.663, 5.964, 8.491], [4.306, 8.141, 6.326], [8.296, 1.01, 6.163], [10.454, 8.76, 12.805], [10.782, 9.486, 14.226], [8.242, 5.737, 7.486], [5.286, 4.387, 8.425], [2.642, 5.887, 13.582], [10.488, 8.053, 6.44], [6.395, 3.799, 7.416], [2.896, 2.626, 11.09], [2.153, 3.563, 5.706], [5.881, 3.649, 9.781], [1.208, 9.941, 9.445], [2.009, 3.32, 12.27], [8.825, 5.439, 6.0], [1.267, 8.318, 9.098], [3.838, 4.085, 7.763], [4.733, 1.055, 10.137], [6.598, 5.902, 13.303], [0.274, 1.742, 5.996], [7.541, 1.946, 11.052], [3.532, 0.379, 12.386], [6.728, 1.001, 6.493], [0.624, 3.317, 6.24], [2.689, 0.767, 13.709], [7.94, 6.725, 9.719], [9.472, 0.132, 10.771], [6.477, 1.127, 8.121], [5.76, 0.209, 9.254], [2.464, 5.403, 15.078], [6.952, 10.093, 10.156], [5.146, 2.29, 12.565], [6.797, 8.0, 7.51], [10.214, 3.484, 9.138], [1.538, 8.068, 5.922], [9.853, 0.628, 8.191], [2.889, 5.972, 6.251], [6.051, 10.086, 6.069], [0.372, 7.426, 12.0], [0.394, 2.173, 9.882], [4.785, 4.361, 5.346], [0.502, 3.86, 12.182], [10.15, 4.973, 9.803], [4.132, 1.631, 11.5], [0.033, 0.584, 9.63], [9.567, 6.902, 5.702], [8.602, 3.138, 8.966], [7.92, 0.359, 11.232], [8.911, 5.716, 10.572], [9.976, 4.324, 5.67], [4.895, 9.647, 8.391], [7.15, 6.618, 8.304], [6.222, 2.207, 5.509], [1.365, 6.632, 12.977], [1.095, 7.636, 10.556], [7.487, 4.775, 5.237], [0.604, 3.731, 7.795], [3.409, 4.463, 6.229], [5.507, 8.925, 7.072], [6.265, 3.812, 5.795], [7.463, 3.258, 10.137], [9.855, 0.313, 14.439], [0.049, 7.833, 8.092], [7.519, 10.337, 12.693], [2.859, 7.511, 6.691], [9.507, 6.584, 11.783], [9.984, 9.557, 6.091], [10.605, 8.454, 15.474], [9.77, 0.587, 6.584], [9.959, 3.407, 22.622], [2.966, 8.658, 22.629], [8.21, 10.072, 23.108], [4.71, 1.012, 24.637], [7.222, 3.988, 15.761], [1.218, 0.583, 19.316], [3.159, 5.053, 16.901], [6.461, 2.159, 24.21], [10.159, 4.277, 18.781], [10.027, 9.609, 18.772], [4.715, 8.703, 24.588], [9.556, 8.289, 17.117], [4.701, 4.498, 21.023], [2.963, 5.936, 22.82], [8.212, 6.262, 24.632], [5.028, 5.938, 16.643], [8.211, 4.821, 23.106], [2.962, 3.408, 22.625], [4.568, 0.74, 17.306], [6.465, 3.405, 22.624], [4.711, 10.071, 23.111], [8.166, 7.552, 20.812], [9.961, 8.656, 22.626], [6.481, 3.561, 20.546], [1.213, 6.262, 24.634], [6.46, 0.684, 22.822], [8.212, 1.013, 24.632], [8.368, 9.918, 16.902], [1.011, 5.752, 19.181], [6.598, 7.157, 18.788], [9.961, 2.159, 24.208], [4.713, 3.454, 24.582], [4.62, 7.356, 20.423], [2.964, 7.407, 24.212], [2.962, 0.686, 22.821], [1.211, 1.014, 24.635], [4.714, 6.26, 24.633], [2.19, 3.187, 16.618], [2.899, 1.806, 18.903], [1.179, 4.565, 20.945], [1.212, 10.073, 23.11], [4.712, 4.821, 23.106], [9.962, 8.381, 20.474], [1.316, 7.277, 20.508], [4.622, 0.431, 19.279], [3.011, 3.316, 20.443], [8.27, 4.493, 21.005], [6.444, 9.97, 19.179], [1.868, 6.402, 17.516], [6.462, 7.408, 24.208], [2.962, 2.159, 24.21], [1.211, 8.704, 24.586], [6.335, 8.372, 20.508], [2.935, 9.723, 19.121], [5.475, 8.709, 16.896], [9.962, 0.683, 22.82], [3.003, 8.398, 20.612], [6.46, 8.656, 22.623], [8.289, 0.474, 18.896], [8.445, 9.941, 20.851], [6.462, 5.933, 22.818], [1.097, 9.827, 20.958], [8.209, 8.705, 24.582], [3.004, 4.577, 12.689], [8.212, 3.456, 24.584], [4.987, 2.143, 20.218], [1.209, 3.455, 24.581], [1.212, 4.823, 23.107], [9.962, 7.408, 24.211], [9.963, 5.935, 22.82], [9.942, 7.097, 18.737], [9.877, 3.123, 20.428], [4.674, 9.827, 21.043], [4.627, 3.264, 16.79], [7.18, 1.776, 17.543], [5.858, 4.085, 12.872], [7.944, 2.075, 20.224], [2.815, 4.566, 18.917], [6.638, 4.293, 18.578], [3.54, 1.167, 15.03], [9.998, 1.629, 18.898], [10.274, 3.757, 14.166], [1.667, 0.54, 17.066], [5.647, 7.428, 13.186], [1.876, 2.133, 13.409], [6.282, 8.533, 14.391], [6.404, 3.317, 17.104], [1.217, 2.065, 20.7], [7.969, 7.221, 16.4], [3.894, 6.949, 13.52], [7.874, 10.105, 14.744], [1.806, 10.006, 14.136], [5.73, 8.052, 11.625], [6.252, 7.233, 17.082], [3.04, 1.578, 16.767], [9.996, 3.827, 16.702]]}, "run_times": ["melt and quench of 2 cells with the learned potential PET-MAD, 64 runs (168 atoms): 3,523 to 6,731 s each on 4 vCPUs (AMD EPYC, Intel Xeon).", "r²SCAN relaxation, 121 runs (168 atoms): 166 to 1,417 s each on 16 vCPUs (AMD EPYC, Intel Xeon).", "HSE06 single point, 3 runs (168 atoms): 482 to 1,076 s each on 16 vCPUs (AMD EPYC, Intel Xeon)."]}